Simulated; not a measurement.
{"title": "Surface group's replacement, on hydroxylated α-Al₂O₃(0001), with 15.3 bridging OH per nm²: N₂H₄ replaces a surface OH with NHNH₂, releasing H₂O", "sort": "surface group's replacement", "process": "Steps of this sort occur in a surface's treatment before or during atomic layer deposition. These molecules and this surface are one of many combinations that were calculated for comparison, and need not be a working process.", "equation": "OH* + N₂H₄ → NHNH₂* + H₂O", "notation": "A star marks what is bound to the surface.", "surface": "hydroxylated α-Al₂O₃(0001), with 15.3 bridging OH per nm²", "molecules": ["N₂H₄, hydrazine", "H₂O, water"], "series": [{"series": "on several surfaces: N₂H₄ replaces a surface OH with NHNH₂, releasing H₂O", "what_changes": "the surface", "here": "hydroxylated α-Al₂O₃(0001), with 15.3 bridging OH per nm²"}, {"series": "on hydroxylated α-Al₂O₃(0001), with 15.3 bridging OH per nm²: HY replaces a surface OH with Y, releasing H₂O", "what_changes": "the molecule HY", "here": "N₂H₄"}], "method": {"slab": "The slab was cut from the bulk crystal, with 4 Al–O₃–Al layers, of which the lowest is held. Each outer Al was replaced by three H. Its back is bare and relaxed. The cell has r²SCAN+rVV10's own lattice constants. For this record DFT relaxed all but the 35 held atoms of the slab's 154 (Al₄₉H₂₁O₈₄), in a periodic cell of 12.58 by 12.58 Å at 120° (1.37 nm²) that is 22.5 Å high. Any DFT that went into making the slab beforehand, as for its lattice constants, was done in our DFT code, another plane-wave PAW code.", "dft": "Plane-wave PAW DFT in VASP 6.6.1, with a cutoff of 500 eV, the Γ point alone, Gaussian smearing of 0.01 eV and a dipole correction. Each gas is one molecule in a box, at the same cutoff. The PAW datasets are VASP's Al, H_GW, N_GW_new and O_GW_new, whose projectors are applied in real space on slabs. Structures were converged on r²SCAN+rVV10's own forces, to 0.03 eV/Å unless a doubt says otherwise, by our optimiser, in which a learned potential only chooses the next point. Each energy is then a single point from a fresh start, with its total moment held at a whole number. Where a closed shell on a slab had orbitals that polarise easily, or a narrow gap, a start with opposed moments was tried too, and a triplet if that won, if the gap was narrow or, in r²SCAN+rVV10, if one atom had filled and empty levels close together. A molecule with a small gap was tried at other total moments. Other methods began from r²SCAN+rVV10's moments, and on a slab kept an open shell's total. The lowest state is given, and that search can miss a lower one. The values in HSE06-D3(BJ), rev-vdW-DF2 and RPBE are such single points on r²SCAN+rVV10's structures, and not those methods' own minima or saddles. RPBE has no dispersion term, so can put a state that dispersion binds, as it does a large adsorbed molecule, far too high. Short launches in RPBE start each run, seed its spins, and print the charges of r²SCAN+rVV10's orbitals, which they then hold still. Their energies and forces, of which VASP can warn, aren't used.", "search": "Paths were searched with the potential PET-MAD (PET-MAD-S 1.6, learned from r²SCAN without spin), with D3(BJ) added. From 8 choices of reacting atoms it relaxed 212 poses with the bonds half made, tried to climb from 32 of them to saddles, and drove the bonds from 20 other starts, and found 19 paths, repeats included. The choices were of these sorts: in place of an OH bonded to two Al, with the molecule's hydrogen going straight to the OH; in place of an OH bonded to two Al, with the molecule's proton passed on by an OH bonded to two Al. A second learned potential made 157 further searches for saddles and relaxed 200 poses of the adsorbed gas. 5 of the lowest paths were then tried in DFT. The record gives one that runs downhill from the gas if there is one, and otherwise the lowest, preferring those without side reactions. Each saddle has a negative curvature in DFT, and was followed down on both sides. A lower path, or another reaction altogether, may exist. Any barrier between the gas and the path's start wasn't searched for in DFT.", "zero_point_terms": "They are harmonic, from the vibrations of 17 atoms at and around the reacting bonds, with all the others held. Each is for r²SCAN+rVV10's own states, and needn't suit a method whose value is between others. None is given for a value whose free molecule isn't wholly among those atoms. DFT's are from central differences of 0.03 Å, which soften the turning of an X–H, so that a free H₂'s or HF's reads up to about 200i cm⁻¹. "}, "known_errors": ["This sort of step hasn't been checked against measurements. Where 17 of our saddles' energies from the gas were set against experiments, mostly for small molecules on silicon and metals, r²SCAN+rVV10 was off by 0.38 eV on average (70% of their mean size), and too low in 16. On the same structures the error was 0.30 eV (55%) in rev-vdW-DF2, 0.28 eV (51%) in RPBE. These checks, and any counts of repeated searches, are from calculations in our DFT code, another code. On our DFT code's structures for 81 cases, VASP's barriers and energies differed from that code's by a mean 0.016 eV in r²SCAN+rVV10 (1.4% of their mean size), by 0.009 eV or less in HSE06-D3(BJ) and RPBE (under 1%), and by 0.031 eV in rev-vdW-DF2 (3%). In the 38 quickest of 64 cases that were repeated whole, r²SCAN+rVV10's values differed by a median 0.013 eV (1%). But three of those searches ended with another path or site, and had values up to fourfold, or 1.5 eV, apart.", "In 97 random steps of this kind, searched with one potential, a second search with twice the tries found a path more than 0.1 eV lower, or one with no barrier, in 16, where barriers averaged 0.9 eV. Three slower ones hadn't ended, and neither search can find a mechanism that wasn't among its routes.", "In our DFT code, a finer k-mesh moved barriers and reaction energies by under 0.01 eV on average (under 1%), and by 0.17 eV at most.", "Energies are electronic ones, extrapolated to no smearing, with no zero-point, thermal or entropy terms and no spin–orbit coupling. They hold for this slab and coverage, and the slab's size wasn't varied for this case."], "doubts": ["Some of these results are doubtful; see the notes after them."], "reacting_bonds": {"site_and_mechanism": "in place of an OH bonded to two Al, with the molecule's hydrogen going straight to the OH", "bonds_to_form": ["H157–O114", "Al110–N155"], "bonds_to_break": ["N155–H157"], "bonds_free_to_break_or_stay": ["Al100–O114", "Al110–O114"]}, "outcome": "One saddle was found on the path. The path's largest rise is from the adsorbed complex to the products apart.", "values": [{"quantity": "barrier"}, {"quantity": "saddle's energy from the gas"}, {"quantity": "reverse barrier"}, {"quantity": "largest rise"}, {"quantity": "adsorption energy", "definition": "The energy of the adsorbed complex less that of the reactants apart. It's negative where the gas binds, before it reacts. Only places near the reacting sites were searched.", "eV": {"r²SCAN+rVV10": -0.69, "HSE06-D3(BJ)": -0.67, "rev-vdW-DF2": -0.67, "RPBE": -0.19}, "agreement": "The slab's 3 methods with dispersion agree on the sign, and span 0.02 eV, or 3% of r²SCAN+rVV10's value. RPBE, without dispersion, has the same sign as r²SCAN+rVV10."}, {"quantity": "reaction energy"}, {"quantity": "reaction energy to the lowest product found"}, {"quantity": "reaction energy before anything leaves"}, {"quantity": "desorption energy of what leaves"}], "notes": ["HSE06-D3(BJ)'s exact exchange is on VASP's coarser grid (PRECFOCK = Fast). "], "states": {"about": "All of these are r²SCAN+rVV10's, unless a key names another method. An atom's number is its place in the cell, and a bonded neighbour is any atom within about 1.3 times the sum of the covalent radii, which at a saddle can be a mere contact. Energies count from the surface before the step, with any arriving gas far away. An imaginary wavenumber is from DFT's curvature along a direction that the optimiser's model gave, so its size is roughly a lower limit. Stiff vibrations are the harmonic ones above 1300 cm⁻¹, of the atoms around the reacting bonds alone. A slab's gap and edges are those of the whole thin slab at its k-points, surface states and underside included, so they aren't the material's own. Where a molecule has no bound empty level, its LUMO is a state of its box. The dipole is the whole cell's, and is positive where its positive end is on top. Bader's charges are from VASP's smooth valence density, in basins that critic2 found, and in tests lay up to 0.23 e from those of our DFT code (about 6% of Si's, and 10% of H's). ", "in_order": [{"state": "the surface before the step", "is": "a minimum", "lengths_Å": {"Al100–O114": 1.94, "Al110–O114": 1.83}, "stiff_vibrations_per_cm": [3806], "bonded_neighbours_Å": {"Al100": "O92 1.89, O86 1.89, O81 1.89, O128 1.92, O121 1.93, O114 1.94", "Al110": "O129 1.82, O124 1.82, O114 1.83, O93 1.91, O89 1.94, O81 1.95"}, "bader_charges_e": {"Al100": 2.52, "Al110": 2.51, "O114": -1.46}, "gap_eV": {"r²SCAN+rVV10": 4.98, "HSE06-D3(BJ)": 5.65}, "band_edges_from_the_vacuum_eV": {"r²SCAN+rVV10": {"highest_filled": -5.57, "lowest_empty": -0.59}, "HSE06-D3(BJ)": {"highest_filled": -6.33, "lowest_empty": -0.68}}, "dipole_e_Å": 0.84}, {"state": "the arriving gas", "is": "a molecule of N₂H₄", "lengths_Å": {"N155–H157": 1.02}, "stiff_vibrations_per_cm": [1319, 1669, 3424, 3526], "bonded_neighbours_Å": {"N155": "H158 1.01, H157 1.02, N156 1.43", "H157": "N155 1.02"}, "bader_charges_e": {"N155": -0.81, "H157": 0.4}, "homo_lumo_gap_eV": {"r²SCAN+rVV10": 5.76, "HSE06-D3(BJ)": 6.31}}, {"state": "the adsorbed complex", "is": "a minimum off the path, the lowest that was found with the gas whole, which may lie at another site", "energy_eV": -0.69, "lengths_Å": {"N155–H157": 1.03, "N156–H135": 1.91, "N155–H141": 1.96}, "stiff_vibrations_per_cm": [1369, 1665, 3256, 3453, 3491], "bonded_neighbours_Å": {"H135": "O114 0.98", "H141": "O121 0.97", "N155": "H158 1.02, H157 1.03, N156 1.43", "N156": "H160 1.01, H159 1.02, N155 1.43", "H157": "N155 1.03"}, "bader_charges_e": {"H135": 0.66, "H141": 0.66, "N155": -0.88, "N156": -0.82, "H157": 0.51, "sum over the atoms from the gas": 0.04}, "gap_eV": {"r²SCAN+rVV10": 4.6, "HSE06-D3(BJ)": 5.2}, "dipole_e_Å": 1.24}, {"state": "the path's start", "is": "a minimum", "energy_eV": 1.34, "lengths_Å": {"H157–O114": 2.82, "Al110–N155": 2.02, "N155–H157": 1.02, "Al100–O114": 3.51, "Al110–O114": 1.7}, "other_bonds_since_the_reactants": "O81–Al110, O89–Al110 and O93–Al110 parted"}, {"state": "the saddle", "is": "a saddle", "energy_eV": 2.37, "lengths_Å": {"H157–O114": 1.16, "Al110–N155": 1.93, "N155–H157": 1.42, "Al100–O114": 3.23, "Al110–O114": 1.81}, "angles_deg": {"N155–H157–O114": 135, "Al100–O114–H157": 137, "Al110–O114–H157": 78, "H157–N155–Al110": 68, "O114–Al110–N155": 79}, "imaginary_wavenumber_per_cm": 965, "stiff_vibrations_per_cm": [1333, 1436, 1939, 3105, 3420], "bonded_neighbours_Å": {"Al100": "O81 1.74, O92 1.80, O86 1.84, O128 1.94, O121 1.97", "Al110": "O129 1.72, O124 1.73, O114 1.81, H157 1.93, N155 1.93", "O114": "H135 1.00, H157 1.16, Al110 1.81", "N155": "H158 1.02, N156 1.44, Al110 1.93", "H157": "O114 1.16, Al110 1.93"}, "bader_charges_e": {"Al100": 2.5, "Al110": 2.48, "O114": -1.44, "N155": -1.07, "H157": 0.59}, "gap_eV": {"r²SCAN+rVV10": 4.0, "HSE06-D3(BJ)": 4.66}, "dipole_e_Å": 1.36, "other_bonds_since_the_reactants": "O81–Al110, O89–Al110 and O93–Al110 parted"}, {"state": "the path's end", "is": "a minimum", "energy_eV": 2.09, "lengths_Å": {"H157–O114": 0.97, "Al110–N155": 1.82, "N155–H157": 2.49, "Al100–O114": 3.24, "Al110–O114": 1.86}, "stiff_vibrations_per_cm": [1378, 1683, 2456, 3456, 3771], "bonded_neighbours_Å": {"Al100": "O81 1.73, O92 1.80, O86 1.83, O128 1.94, O121 2.00", "Al110": "O129 1.74, O124 1.74, O114 1.86, N155 1.82", "O114": "H157 0.97, H135 1.04, Al110 1.86", "N155": "H158 1.01, N156 1.45, Al110 1.82", "H157": "O114 0.97"}, "bader_charges_e": {"Al100": 2.49, "Al110": 2.48, "O114": -1.42, "N155": -1.14, "H157": 0.69}, "gap_eV": {"r²SCAN+rVV10": 4.02, "HSE06-D3(BJ)": 4.73}, "dipole_e_Å": 1.21, "other_bonds_since_the_reactants": "O81–Al110, O89–Al110 and O93–Al110 parted"}, {"state": "the surface after the step", "is": "a minimum", "lengths_Å": {"Al110–N155": 1.79}, "stiff_vibrations_per_cm": [1386, 3492], "bonded_neighbours_Å": {"Al100": "O81 1.75, O92 1.84, O86 1.86, O121 1.87, O128 1.92", "Al110": "O129 1.73, O124 1.75, O117 1.86, N155 1.79", "N155": "H158 1.01, N156 1.43, Al110 1.79"}, "bader_charges_e": {"Al100": 2.5, "Al110": 2.47, "N155": -1.16}, "gap_eV": {"r²SCAN+rVV10": 4.27, "HSE06-D3(BJ)": 4.92}, "band_edges_from_the_vacuum_eV": {"r²SCAN+rVV10": {"highest_filled": -4.85, "lowest_empty": -0.58}, "HSE06-D3(BJ)": {"highest_filled": -5.6, "lowest_empty": -0.68}}, "dipole_e_Å": 1.1, "other_bonds_since_the_reactants": "Al110–O117 formed, and O81–Al110, O89–Al110 and O93–Al110 parted"}, {"state": "the leaving gas", "is": "a molecule of H₂O", "lengths_Å": {"H157–O114": 0.96}, "stiff_vibrations_per_cm": [1636, 3784, 3887], "bonded_neighbours_Å": {"O114": "H157 0.96, H135 0.96", "H157": "O114 0.96"}, "bader_charges_e": {"O114": -1.24, "H157": 0.63}, "homo_lumo_gap_eV": {"r²SCAN+rVV10": 7.19, "HSE06-D3(BJ)": 7.96}}]}, "structures": {"about": "Positions in Å of the reacting groups and the atoms that hold them, with the vacuum along +z. The slab is periodic in its plane, so two bonded atoms may be printed a cell apart. The minima and saddles are r²SCAN+rVV10's."}, "notes_on_the_results": {"doubts": ["The path's start lies 2.03 eV above the adsorbed complex. No path up to it was converged, so a higher saddle may lie there. Or a much easier way may start from that complex.", "This path's product lies 2.3 eV above the lowest that was found in r²SCAN+rVV10, so the rise to it is this path's alone, and the step's may be far lower."]}, "run_times": ["search for the step's paths with the learned potential PET-MAD and D3(BJ) (160 atoms): 7,256 s on 16 vCPUs (AMD EPYC).", "first guesses at the step's saddles with the learned potential PET-MAD and D3(BJ) (160 atoms): 547 s on 16 vCPUs (AMD EPYC).", "searches for saddles and their ends with a learned potential, and not DFT, 3 runs (160 atoms): 39 to 568 s each on one shared H100.", "turning groups about their bonds, with no energies: 4 s on 4 vCPUs (AMD EPYC).", "relaxations with a learned potential, and not DFT, 2 runs (157 to 160 atoms): 25 to 47 s each on one shared H100.", "checks of the proposed structures with the learned potential PET-MAD and D3(BJ), 2 runs (160 atoms): 52 to 1,018 s each on 8 vCPUs (AMD EPYC, Intel Xeon).", "r²SCAN+rVV10 relaxation in VASP, with the learned potential PET-MAD choosing the steps (154 atoms): 700 s on 16 vCPUs (AMD EPYC).", "r²SCAN+rVV10 single point in VASP, after a rough start in RPBE, 15 runs (154 to 160 atoms): 267 to 655 s each on 32 vCPUs (AMD EPYC, Intel Xeon).", "r²SCAN+rVV10 relaxation of a molecule in VASP, with the learned potential PET-MAD choosing the steps, 2 runs (3 to 6 atoms): 78 to 188 s each on 8 vCPUs (AMD EPYC).", "r²SCAN+rVV10 single point of a molecule in VASP, after a rough start in RPBE, 2 runs (3 to 6 atoms): 95 to 118 s each on 8 vCPUs (AMD EPYC).", "r²SCAN+rVV10 search for saddles and their ends in VASP, with the learned potential PET-MAD choosing the steps (160 atoms): 21,917 s on 32 vCPUs (AMD EPYC).", "r²SCAN+rVV10 relaxation in VASP, with the learned potential PET-MAD choosing the steps, 11 runs (157 to 160 atoms): 296 to 1,492 s each on 32 vCPUs (AMD EPYC, Intel Xeon).", "search for the lowest product with the learned potential PET-MAD and D3(BJ) (160 atoms): 392 s on 16 vCPUs (Intel Xeon).", "rev-vdW-DF2 single point in VASP, after a rough start in RPBE, 6 runs (154 to 160 atoms): 249 to 540 s each on 16 vCPUs (AMD EPYC).", "RPBE single point in VASP, after a rough start in RPBE, 6 runs (154 to 160 atoms): 204 to 461 s each on 16 vCPUs (AMD EPYC, Intel Xeon).", "HSE06-D3(BJ) single point in VASP, after a rough start in RPBE, 6 runs (154 to 160 atoms): 475 to 1,088 s each on 32 vCPUs (AMD EPYC, Intel Xeon).", "rev-vdW-DF2 single point of a molecule in VASP, after a rough start in RPBE, 2 runs (3 to 6 atoms): 25 to 43 s each on 8 vCPUs (AMD EPYC, Intel Xeon).", "RPBE single point of a molecule in VASP, after a rough start in RPBE, 2 runs (3 to 6 atoms): 14 to 24 s each on 8 vCPUs (AMD EPYC, Intel Xeon).", "HSE06-D3(BJ) single point of a molecule in VASP, after a rough start in RPBE, 2 runs (3 to 6 atoms): 26 to 35 s each on 8 vCPUs (AMD EPYC, Intel Xeon).", "r²SCAN+rVV10 force constants by finite differences in VASP, 5 runs (154 to 160 atoms): 4,848 to 11,196 s each on 32 vCPUs (AMD EPYC, Intel Xeon).", "r²SCAN+rVV10 force constants by finite differences in VASP, 2 runs (3 to 6 atoms): 424 to 579 s each on 8 vCPUs (AMD EPYC)."]}